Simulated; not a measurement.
{"formula": "K2LiCeCl6", "space_group": "P2_1/c", "property": "magnetic ground state among collinear orders", "method": {"name": "r²SCAN+U (U = 1 eV on Ce)", "program": "dft", "known_error": "On oxides and halides of Ce and uranium we have tested it on only two measured magnets, which are too few to give its error."}, "notes": ["The moments are spins alone, and a site's is that within a sphere whose radius is about 0.4 of its atom's shortest bond.", "This is the lowest state found from seven collinear starts.", "The electrons with a U may settle in several states, and this is the lowest that a search found in this cell. The moment on Ce is the spin alone, without the orbital moment, which opposes the spin and is usually larger.", "In our tests on UO₂, CeO₂ and CeF₃, the gap in r²SCAN+U was about 1 to 3 eV too narrow (against the measured gaps in Chen and Kaltsoyannis, J. Phys. Chem. C 126, 11426, 2022; Lukens et al., Chemical Science, 2023; and Itoh et al., Journal of Luminescence, 2009)."], "caution": "Some of these results are doubtful; see the notes after them.", "values": {"magnetic_order": "ferromagnetic", "kind_of_order_is_decided_in_this_method": false, "net_moment_μB_per_formula_unit": 1.0, "magnetisation_T": 0.042, "site_moments_μB": {"Ce": 0.99}}, "structure": {"cell": {"a": 7.192, "b": 7.53, "c": 12.47, "beta": 124.57}, "sites": [["K", "4e", 0.227, 0.0692, 0.7483], ["Li", "2a", 0, 0, 0], ["Ce", "2d", 0.5, 0, 0.5], ["Cl", "4e", 0.1412, 0.2056, 0.4502], ["Cl", "4e", 0.249, 0.6961, 0.4524], ["Cl", "4e", 0.3348, 0.0248, 0.24]], "relaxed_in": "r²SCAN+U (U = 1 eV on Ce)", "starting_structure": "a calculated one from the Alexandria database"}, "ground_state": {"method": "r²SCAN+U", "program": "dft", "energy_above_hull_meV_per_atom": 39}, "notes_on_the_results": {"notes": ["The magnetic order is undecided, since the lowest states are too close to rank with confidence. One of them has opposed spins and no net moment, and the values are for another. The spins lie 7.2 Å or more apart and hardly couple, so they would be paramagnetic at all but the lowest temperatures."]}}